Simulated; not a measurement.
{"formula": "AgTeO4", "space_group": "C2/c", "property": "electric field gradients and quadrupole couplings", "method": {"name": "r²SCAN", "program": "dft", "known_error": "In our tests on 74 crystals, none a known magnet or with a U, 83 quadrupole couplings lay typically 10% from the measured ones, but small ones can be far off, and in four salts with nearly degenerate d orbitals Fe's Mössbauer splittings were mostly 1.6 to 3 times too large."}, "notes": ["The gradients are for atoms at rest. Vzz is the tensor's principal value of largest size. A coupling is the size of eQVzz/h, for the isotope's tabulated quadrupole moment Q (Stone, IAEA, INDC(NDS)-0833, 2021). A site's number counts its element's sites in the structure's order.", "Spin–orbit coupling is left out, which can move the gradients at and beside Te. In our tests it moved some heavy elements' by next to nothing, and Bi's in Bi₂Se₃ by over half.", "The gradients are those of the magnetic state, whose order, uneven filling of the orbitals or slight distortion can give a site a gradient or an asymmetry that the structure's symmetry forbids. Where it makes a site's atoms differ, the largest is given. An NQR line leaves out the hyperfine field of that order, which would split it.", "The remaining notes are on the crystal's structure and ground state.", "r²SCAN can choose the wrong magnetic order, or give one to a crystal that really has none."], "caution": "Some of these results are doubtful; see the notes after them.", "values": {"sites": {"Ag": {"Vzz_1e21_V_per_m2": 4.48, "asymmetry": 0.48}, "Te": {"Vzz_1e21_V_per_m2": -6.0, "asymmetry": 0.9}, "O1": {"Vzz_1e21_V_per_m2": 12.5, "asymmetry": 0.98, "isotope": "17O", "quadrupole_coupling_size_MHz": 7.73, "highest_NQR_line_MHz": 2.05}, "O2": {"Vzz_1e21_V_per_m2": -12.1, "asymmetry": 0.76, "Vzz_axis": "at 89° to its shortest bond (to Te)", "isotope": "17O", "quadrupole_coupling_size_MHz": 7.47, "highest_NQR_line_MHz": 2.05}}}, "structure": {"cell": {"a": 6.702, "b": 11.4, "c": 4.952, "beta": 124.52}, "sites": [["Ag", "4e", 0, 0.1674, 0.25], ["Te", "4e", 0, 0.5796, 0.25], ["O", "8f", 0.18, 0.3049, 0.7088], ["O", "8f", 0.2029, 0.4555, 0.2202]], "relaxed_in": "r²SCAN", "starting_structure": "a calculated one from the Alexandria database"}, "ground_state": {"method": "r²SCAN", "program": "dft", "energy_above_hull_meV_per_atom": 84, "magnetic_order": "antiferromagnetic"}, "notes_on_the_results": {"notes": ["By Löwdin's projections, O1's p orbital along the axis of Vzz holds 1.47 electrons, and the two across it 1.77 each on average; O2's p orbital along the axis of Vzz holds 1.88 electrons, and the two across it 1.57 each on average. These counts move charge from anions to cations, so they compare only between sites with like neighbours, and to about 0.03 electron. In our tests such counts followed large changes of a gradient, but not always those of about 10%.", "Where the asymmetry is near 1, Vzz's sign and axis say little.", "The remaining notes are on the crystal's structure and ground state.", "The crystal lies 84 meV per atom above another structure of this formula, one built by analogy with a form of AgNpO₄, in space group P2_1/c.", "Without a U, the gap in r²SCAN of a compound with moments on an open d shell can be several times too narrow."]}, "run_times": {"this_property": ["r²SCAN single point with electric field gradients (24 atoms, 144 k-points, spin-polarised): 1.8 min on 16 vCPUs (Intel Xeon).", "r²SCAN single point (24 atoms, 144 k-points, spin-polarised): 2.3 min on 16 vCPUs (Intel Xeon).", "Together these used 64 vCPU-minutes."]}}